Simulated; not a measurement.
{"formula": "PbSnIBr3", "space_group": "Cmcm", "property": "refractive index and optical absorption", "method": {"name": "r²SCAN+rVV10 by independent particles, moved to HSE06's gap, without excitons, local fields, phonons or spin–orbit coupling", "program": "dft", "known_error": "In our tests on 54 crystals with direct gaps over 1.2 eV, it missed the refractive index measured below the gap by 3% on average, while Abbe numbers were about a quarter too high, and absorption near the edge was often only half the measured."}, "notes": ["Local fields would lower the index and the absorption most for light polarised perpendicular to its layers. In our tests on four layered semiconductors, that index less the one within the layers was 0.2 to 0.6 too high, so a large birefringence may be half the real one, and a small one many times too small or of the wrong sign. If p, d or f levels of Pb and I form a band edge, spin–orbit coupling mixes them, which can brighten a weak or forbidden transition, though not one that parity forbids, and can shrink the spread between polarisations.", "The onsets share the error of HSE06's gap. In our tests on ten halides of Tl or Pb, HSE06 without spin–orbit coupling missed the measured gap by 0.3 eV on average, either way.", "In our tests on five halides of Tl or Pb, HSE06's gap with the coupling was 0.4 to 1.0 eV narrower than the measured one.", "Coordinates of k are in the reciprocal axes of the conventional cell.", "The remaining notes are on the crystal's structure and ground state.", "Without spin–orbit coupling, the gap in r²SCAN+rVV10 of a compound of Pb, Bi or Po can be far wider than the real one, as it is in PbTe and Bi₂Te₃.", "With spin–orbit coupling a gap in r²SCAN+rVV10 is usually too narrow, so it needn't be nearer the real one than the gap without."], "caution": "Some of these results are doubtful; see the notes after them.", "values": {"refractive_index_at_long_wavelengths": 2.29, "electronic_permittivity": 5.26, "refractive_index_at_589_nm": 2.46, "refractive_index_at_589_nm_by_polarisation": {"along a": 2.5, "along b": 2.41, "along c": 2.48}, "birefringence_at_long_wavelengths": 0.069, "birefringence_at_589_nm": 0.085, "abbe_number": null, "onset_of_direct_absorption_at_1_per_μm_eV": 2.68, "onset_above_band_gap_eV": 0.36, "onset_of_direct_absorption_at_10_per_μm_eV": 3.45, "direct_absorption_at_589_nm_per_μm": 0, "efficiency_of_an_ideal_solar_cell_0.5_μm_thick_by_direct_absorption_percent": 8.2}, "structure": {"cell": {"a": 4.358, "b": 16.832, "c": 12.41}, "sites": [["Pb", "4a", 0, 0, 0], ["Sn", "4c", 0, 0.3682, 0.25], ["I", "4c", 0, 0.7455, 0.25], ["Br", "4c", 0, 1.0123, 0.25], ["Br", "8f", 0, 0.3758, 0.0103]], "relaxed_in": "r²SCAN+rVV10", "starting_structure": "a calculated one from the Alexandria database"}, "ground_state": {"method": "r²SCAN+rVV10", "program": "dft", "energy_above_hull_meV_per_atom": 76, "magnetic_order": "none"}, "notes_on_the_results": {"notes": ["Every transition is moved up by 0.38 eV, which makes the least direct gap 2.43 eV, as in HSE06. The band gap in HSE06 is 2.32 eV, and without phonons nothing is absorbed between the two.", "The transition across r²SCAN+rVV10's least direct gap, at the zone-boundary point k = (0, 1, 0), is weak: its Kane energy 2|p|²/m is 0.02 eV, as a mean over polarisations (0.00 along a, 0.07 along b and 0.00 along c). The first transition at that point whose mean Kane energy is 1 eV or more lies 1.04 eV higher.", "Some polarisation reaches 1 per μm at 2.60 eV, and at 3.02 eV all of them do, a spread of 0.42 eV. By axis, it is first reached at 3.02 eV along a, 2.76 eV along b and 2.60 eV along c.", "Up to 9 eV, the mean ε₂, smoothed by 0.1 eV, has peaks of 9.4 at 4.9 eV and 9.2 at 5.6 eV.", "The mean index rises by 0.1814 from 656 to 486 nm, for an Abbe number of 8.1, which doesn't count, since the crystal absorbs at or near those wavelengths.", "Sunlight (AM1.5G) offers 8.7 mA/cm² above the band gap of 2.32 eV, of which a film 500 nm thick on a mirror, with no reflection at its front, absorbs 4.4 by direct transitions. With only the radiative loss of a perfect absorber with that gap, a film's efficiency would be 8.2%.", "Spin–orbit coupling, which is left out, narrows the least direct gap by 0.54 eV, and may move the onsets by as much. The absorption at 589 nm could then be much stronger. A solar cell's efficiency could be far from this one."]}, "run_times": {"this_property": ["HSE06 single point with band energies (12 atoms, 24 k-points, bands at 6 k-points): 27 s on 16 vCPUs (Intel Xeon).", "r²SCAN+rVV10 single point with independent-particle optics (12 atoms, 40 k-points, 20-point k-mesh for the optics, 143 bands, k·p interpolation between the k-points): 3.3 min on 4 vCPUs (Intel Xeon).", "r²SCAN+rVV10 single point with independent-particle optics (12 atoms, 40 k-points, 1 k-point for the optics, 26 empty bands): 54 s on 4 vCPUs (Intel Xeon).", "Together these used 24 vCPU-minutes."]}}